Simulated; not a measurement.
{"formula": "La2Nb3O8S2", "space_group": "Pnnm", "property": "electric field gradients and quadrupole couplings", "method": {"name": "r²SCAN", "program": "dft", "known_error": "In our tests on 74 crystals, 83 quadrupole couplings of various elements lay typically 10% from the measured ones, and within 25% four times in five, though small ones can be far off."}, "notes": ["The gradients are for atoms at rest. Vzz is the tensor's principal value of largest size. A coupling is the size of eQVzz/h, for the isotope's tabulated quadrupole moment Q (Stone, IAEA, INDC(NDS)-0833, 2021). A site's number counts its element's sites in the structure's order."], "caution": "Some of these results are doubtful; see the notes after them.", "values": {"sites": {"La1": {"Vzz_1e21_V_per_m2": -11.1, "asymmetry": 0.87, "isotope": "139La", "quadrupole_coupling_size_MHz": 55.3, "highest_NQR_line_MHz": 10.9}, "La2": {"Vzz_1e21_V_per_m2": 8.37, "asymmetry": 0.6, "isotope": "139La", "quadrupole_coupling_size_MHz": 41.7, "highest_NQR_line_MHz": 8.59}, "Nb1": {"Vzz_1e21_V_per_m2": -6.77, "asymmetry": 0.18, "Vzz_axis": "towards a neighbouring O", "isotope": "93Nb", "quadrupole_coupling_size_MHz": 52.4, "highest_NQR_line_MHz": 8.71}, "Nb2": {"Vzz_1e21_V_per_m2": 6.45, "asymmetry": 0.52, "Vzz_axis": "along b", "isotope": "93Nb", "quadrupole_coupling_size_MHz": 49.9, "highest_NQR_line_MHz": 8.13}, "O1": {"Vzz_1e21_V_per_m2": 2.69, "asymmetry": 0.89, "isotope": "17O", "quadrupole_coupling_size_MHz": 1.67, "highest_NQR_line_MHz": 0.449}, "O2": {"Vzz_1e21_V_per_m2": 2.87, "asymmetry": 0.66, "isotope": "17O", "quadrupole_coupling_size_MHz": 1.78, "highest_NQR_line_MHz": 0.497}, "O3": {"Vzz_1e21_V_per_m2": 1.03, "asymmetry": 0.33, "isotope": "17O", "quadrupole_coupling_size_MHz": 0.637, "highest_NQR_line_MHz": 0.187}, "O4": {"Vzz_1e21_V_per_m2": 1.97, "asymmetry": 0.37, "isotope": "17O", "quadrupole_coupling_size_MHz": 1.22, "highest_NQR_line_MHz": 0.357}, "O5": {"Vzz_1e21_V_per_m2": 1.04, "asymmetry": 0.71, "isotope": "17O", "quadrupole_coupling_size_MHz": 0.642, "highest_NQR_line_MHz": 0.178}, "S1": {"Vzz_1e21_V_per_m2": -3.91, "asymmetry": 0.94, "isotope": "33S", "quadrupole_coupling_size_MHz": 6.56, "highest_NQR_line_MHz": 3.73}, "S2": {"Vzz_1e21_V_per_m2": 2.32, "asymmetry": 0.38, "isotope": "33S", "quadrupole_coupling_size_MHz": 3.89, "highest_NQR_line_MHz": 1.99}}}, "structure": {"cell": {"a": 9.879, "b": 11.881, "c": 7.648}, "sites": [["La", "4g", 0.2046, 0.3385, 0], ["La", "4g", 0.2707, 0.8484, 0], ["Nb", "4e", 0, 0, 0.288], ["Nb", "8h", 0.1364, 0.5841, 0.2502], ["O", "4g", 0.1334, 0.5531, 0], ["O", "4g", 0.3496, 0.0498, 0], ["O", "8h", 0.0543, 0.3959, 0.2562], ["O", "8h", 0.1972, 0.9749, 0.2653], ["O", "8h", 0.2133, 0.7236, 0.2498], ["S", "4g", 0.0201, 0.1345, 0], ["S", "4g", 0.4816, 0.6544, 0]], "relaxed_in": "r²SCAN", "starting_structure": "a calculated one from the Materials Project"}, "ground_state": {"method": "r²SCAN", "program": "dft", "energy_above_hull_meV_per_atom": 0, "magnetic_order": "none"}, "notes_on_the_results": {"notes": ["By Löwdin's projections, Nb1's d orbitals hold 3.57 electrons, and dxy + dx²−y² − (dxz + dyz)/2 − dz² is +0.81, with z along the axis of Vzz; Nb2's d orbitals hold 3.04 electrons, and dxy + dx²−y² − (dxz + dyz)/2 − dz² is −0.03, with z along the axis of Vzz. These counts move charge from anions to cations, so they compare only between sites with like neighbours, and to about 0.03 electron. A positive imbalance makes Vzz more positive, but uneven p orbitals, which aren't counted, often outweigh it.", "Where the asymmetry is near 1, Vzz's sign and axis say little.", "The remaining notes are on the crystal's structure and ground state.", "At its size, the gap in r²SCAN is typically 20 to 40% too narrow, by our tests, and can be under half the real one."]}, "run_times": {"this_property": ["r²SCAN single point with electric field gradients (60 atoms, 54 k-points): 61 s on 16 vCPUs (Intel Xeon).", "r²SCAN single point (60 atoms, 54 k-points): 89 s on 16 vCPUs (Intel Xeon).", "Together these used 40 vCPU-minutes."]}}